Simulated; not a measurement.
{"formula": "In6Sn2Bi", "space_group": "C2/c", "property": "relaxed structure and formation energy", "method": {"name": "r²SCAN", "program": "dft", "known_error": "On alloys and other crystals with few anions or none in our tests, it missed measured formation enthalpies by 0.05 eV per atom and volumes by 1.5% on average. Its competing phases and elements may have used any of our builds. Put on one zero, their energies agreed within 0.13 meV per atom in nine of ten, but about one magnetic run in fifty ended in another state."}, "notes": ["DFT took every step of the relaxation. No distortion of lower symmetry was looked for, except any that an order of spins or orbitals brings, so the crystal may be unstable against one.", "The hull is built from a list of measured and predicted phases of these elements, in the same method. Most of those were relaxed by a learned potential and then loosely by DFT, which in a few left the potential's cell as it was.", "Without spin–orbit coupling, which lowers free atoms of Tl, Pb, Bi and Po, the cohesive energy is too high.", "The states at the Fermi level are averaged over about 0.1 eV.", "A label such as In1 counts that element's sites, in the structure's order.", "The formation energy is relative to tetragonal In, grey Sn and rhombohedral Bi.", "Our list of phases has no other structure of this formula, so none was compared.", "r²SCAN puts grey tin, the reference for Sn, about 0.1 eV per atom too far below white tin, the metal (against the real difference in Mehl et al., arXiv:2010.07168). So a metal's formation energy can be about 0.1 eV too high for each Sn atom, as our fit to measured intermetallics also finds, with a wide scatter. That changes its energy above the hull only where elemental Sn is a competing phase."], "caution": "Some of these results are doubtful; see the notes after them.", "values": {"formation_energy_eV_per_atom": 0.047, "energy_above_hull_meV_per_atom": 77, "cohesive_energy_eV_per_atom": 2.53, "band_gap_eV": 0.0, "states_at_fermi_level_per_eV_per_atom": 0.44, "unenhanced_sommerfeld_coefficient_mJ_per_K2_per_mol_of_atoms": 1.05, "density_g_per_cm3": 7.45, "volume_Å3_per_atom": 28.12, "magnetic_order": "none", "formation_energy_with_spin_orbit_eV_per_atom": 0.047, "band_gap_with_spin_orbit_eV": 0.0, "states_at_fermi_level_with_spin_orbit_per_eV_per_atom": 0.44, "dimensions_of_bonding": 3, "is_polar": false, "nearest_neighbours_Å": {"In–In": 2.98, "In–Sn": 3.04, "In–Bi": 3.15}, "neighbours": {"In1": "3 Sn (1 at 3.04, 1 at 3.14 and 1 at 3.25 Å), 4 In at 3.10 to 3.48 Å and 1 Bi at 3.68 Å", "In2": "6 In at 2.98 to 3.72 Å, 2 Sn at 3.09 and 3.13 Å and 1 Bi at 3.15 Å", "In3": "4 In (3 at 2.98 to 3.20 and 1 at 3.72 Å), 2 Sn at 3.08 and 3.36 Å and 2 Bi at 3.16 and 3.18 Å", "Sn": "7 In at 3.04 to 3.36 Å", "Bi": "8 In (6 at 3.15 to 3.18 and 2 at 3.68 Å)"}, "shortest_distances_of_other_pairs_Å": {"Sn–Sn": 3.76}, "lowest_mixture_of_other_formulas": [{"formula": "In", "space_group": "Cmce", "share_of_atoms": 0.556, "formation_energy_eV_per_atom": -0.019, "lies_below_the_elements_reference": true, "structure_is_by_analogy": true}, {"formula": "InBi", "space_group": "F-43m", "share_of_atoms": 0.222, "formation_energy_eV_per_atom": -0.087, "structure_is_from": "the Materials Project"}, {"formula": "Sn", "share_of_atoms": 0.222}], "energy_above_that_mixture_meV_per_atom": 77}, "structure": {"cell": {"a": 13.873, "b": 12.024, "c": 6.881, "beta": 118.12}, "sites": [["In", "8f", 0.0416, 0.158, 0.5023], ["In", "8f", 0.1986, 0.309, 0.1665], ["In", "8f", 0.1548, 0.3899, 0.5274], ["Sn", "8f", 0.1624, 0.0626, 1.0025], ["Bi", "4e", 0, 0.5869, 0.25]], "relaxed_in": "r²SCAN", "before_relaxation": {"source": "a calculated one from the Alexandria database", "space_group": "C2/c", "cell": {"a": 12.961, "b": 11.042, "c": 8.542, "beta": 123.97}, "sites": [["In", "8f", 0.0741, 0.1205, 0.4842], ["In", "8f", 0.1173, 0.3422, 0.1987], ["In", "8f", 0.209, 0.3986, 0.6321], ["Sn", "8f", 0.1528, 0.1368, 0.9107], ["Bi", "4e", 0, 0.5982, 0.25]]}}, "notes_on_the_results": {"notes": ["The values with spin–orbit coupling rest on a further run, with no atom moved. All the others leave it out. The coupling's change in the states at the Fermi level is only rough, above all near a band's edge, since its tetrahedra aren't corrected for the bands' curvature.", "The crystal's relaxation moved far from the starting structure.", "Started from a learned potential's guess instead, DFT relaxes the crystal into another form, which isn't clearly lower.", "The InBi in the mixture lies 63 meV per atom below a measured form, which is in space group P4/nmm (COD 9008957).", "No moments survive from a start with parallel spins."]}, "run_times": {"relaxation_and_ground_state": ["The learned potential PET-MAD, first guess at the structure, which DFT may not use (18 atoms): 16 s on 4 vCPUs (AMD EPYC).", "r²SCAN single point, 2 runs (18 atoms, 24 k-points, spin-polarised): 66 to 67 s each on 4 vCPUs (Intel Xeon).", "r²SCAN single point, 6 runs (18 atoms): from 8 s (75 k-points, spin-polarised, light settings) to 41 s (160 k-points) on 16 vCPUs, summing to 2.1 min.", "r²SCAN relaxation, 5 runs (18 atoms): from 19 s (81 k-points, 6 steps) to 3.1 min (180 k-points, 9 steps) on 16 vCPUs, summing to 6.8 min.", "r²SCAN single point with band energies (18 atoms, 96 k-points, bands at 170 k-points): 82 s on 16 vCPUs (Intel Xeon).", "r²SCAN single point with density of states (18 atoms, 45 k-points, 360-point k-mesh for the density of states): 41 s on 16 vCPUs (Intel Xeon).", "r²SCAN+SOC single point with density of states (18 atoms, 45 k-points, 360-point k-mesh for the density of states): 1.8 min on 16 vCPUs (Intel Xeon).", "Together these used 3.5 vCPU-hours."]}}